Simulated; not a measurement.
{"formula": "TbTmS4", "space_group": "Cm", "property": "band gap", "method": {"name": "HSE06, without phonons or spin–orbit coupling", "program": "our DFT code", "known_error": "In our tests on six semiconductors with 4f electrons in the core, HSE06's gap was narrower than the measured one, mostly an edge of absorption, by 0.35 eV on average and by up to 0.6."}, "notes": ["HSE06's band edges were sought on its k-mesh, at points where the ground state's bands lie at or near their edges, and where its own levels pointed to a narrower gap. So a place that symmetry doesn't fix is usually taken from those bands, and is only rough.", "Real 4f levels can lie within the gap, and absorb light below it.", "Coordinates of k are in the reciprocal axes of the conventional cell.", "The remaining notes are on the crystal's structure and ground state.", "Tb and Tm are calculated as trivalent, with their 4f electrons held in the core, so those moments and levels are left out. Their PAW files are pslibrary's, regenerated with an added f projector that was set by agreement with VASP.", "Tm's empty 4f level may really lie below the conduction band, and narrow the gap."], "structure": {"cell": {"a": 8.799, "b": 4.243, "c": 7.279, "beta": 95.54}, "sites": [["Tb", "2a", 0, 0, 0], ["Tm", "2a", 0.3555, 0, 0.4425], ["S", "2a", 0.0414, 0, 0.3781], ["S", "2a", 0.3135, 0, 0.0715], ["S", "2a", 0.5691, 0, 0.7611], ["S", "2a", 0.7851, 0, 0.6713]], "relaxed_in": "r²SCAN", "starting_structure": "a calculated one from the Open Quantum Materials Database"}, "values": {"band_gap_eV": 2.82, "gap_type": "indirect", "valence_top_at": "near k = (0.89, 0.06, 0.24)", "conduction_bottom_at": "zone-boundary point k = (0, 0, 0.5)", "least_direct_gap_eV": 3.08, "least_direct_gap_at": "near k = (0.9, 0.04, 0.21)"}, "ground_state": {"method": "r²SCAN", "program": "our DFT code", "energy_above_hull_meV_per_atom": 8, "band_gap_eV": 2.18, "magnetic_order_without_4f_moments": "none"}, "run_times": {"this_property": ["Our DFT code, HSE06 single point with band energies (6 atoms, 72 k-points, bands at 8 k-points): 1.9 min on 16 vCPUs (Intel Xeon)."]}}